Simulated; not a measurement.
{"formula": "NaTlPuCl6", "space_group": "P-31c", "property": "effective masses", "method": {"name": "r²SCAN+rVV10 without spin–orbit coupling or phonons, as the bare bands' conductivity masses, averaged over each edge's carriers at 300 K", "program": "The DFT code and BoltzTraP2 26.3.1", "known_error": "We have no test on magnets or on bands as narrow as its electrons', whose masses depend strongly on the functional, and whose real carriers often hop as small polarons."}, "notes": ["A carrier's mass is the harmonic mean over directions.", "The distance to the next band is the least at one k-point, among the states within 0.1 eV of the edge.", "The masses are averaged over magnetic domains.", "A density-of-states mass is that of one band with both spins which would hold as many carriers.", "The moments are held in their order, which a real crystal may have lost at 300 K. Another order, even of nearly the same energy, can halve or double a heavy mass.", "In reality an actinide's 5f bands are much changed by spin–orbit coupling and by correlation, which are left out, so the figures for any edge that is made of them are only a rough guide.", "The remaining notes are on the crystal's structure and ground state.", "A partly filled 5f shell has several states in r²SCAN, and a calculation can end in one that is up to 0.1 eV per atom above the lowest, with another gap and another ranking of the magnetic orders.", "r²SCAN puts the filled 5f levels of plutonium too high and the empty ones too low, so the real gap may be much wider than r²SCAN's, as it was by 1.5 to 2 eV in our tests of three dioxides.", "r²SCAN+rVV10 can choose the wrong magnetic order, or give one to a crystal that really has none."], "caution": "Some of these results are doubtful; see the notes after them.", "structure": {"cell": {"a": 7.073, "c": 12.836}, "sites": [["Na", "2c", "1/3", "2/3", 0.25], ["Tl", "2b", 0, 0, 0], ["Pu", "2d", "2/3", "1/3", 0.25], ["Cl", "12i", 0.0176, 0.3778, 0.6346]], "relaxed_in": "r²SCAN+rVV10", "starting_structure": "a calculated one from the Alexandria database"}, "values": {"electron_mass_mₑ": 28, "electron_masses_by_direction_mₑ": {"in the ab plane": 28, "along c": 27}, "electron_density_of_states_mass_mₑ": 12, "effective_density_of_conduction_states_at_300_K_per_cm3": 1e+21, "conduction_bottom_at": "M", "distance_to_the_next_conduction_band_of_its_spin_eV": 0.0, "distance_to_the_conduction_bottom_of_the_other_spin_eV": 1.06, "hole_mass_mₑ": 2.8, "hole_masses_by_direction_mₑ": {"in the ab plane": 2.9, "along c": 2.5}, "hole_density_of_states_mass_mₑ": 2.1, "effective_density_of_valence_states_at_300_K_per_cm3": 7.7e+19, "valence_top_at": "Γ", "distance_to_the_next_valence_band_of_its_spin_eV": 0.0, "distance_to_the_valence_top_of_the_other_spin_eV": 0.02}, "ground_state": {"method": "r²SCAN+rVV10", "program": "dft", "energy_above_hull_meV_per_atom": 21, "magnetic_order": "ferromagnetic", "kind_of_order_is_decided_in_this_method": false}, "notes_on_the_results": {"notes": ["The gap of these bands, 0.99 eV, is well under HSE06's, 1.85, so their edges may be other states than the real ones, or have other shapes.", "The remaining notes are on the crystal's structure and ground state.", "The ground state's moments on plutonium are the spins alone, without the orbital moments that spin–orbit coupling brings. The real moments on plutonium, and their order, may be quite different, or they may vanish.", "The magnetic order is undecided, since the lowest states are too close to rank with confidence.", "A distortion to a lower symmetry strains the crystal by up to 1.4% and shifts atoms by up to 0.05 Å, which is averaged out in the structure that is given."]}, "run_times": {"this_property": ["r²SCAN+rVV10 single point with band energies, 7 runs (18 atoms, 75 k-points, spin-polarised): from 55 s (bands at 1 k-point) to 5.2 min (bands at 261 k-points) on 16 vCPUs, summing to 16 min.", "BoltzTraP2, band interpolation and Boltzmann transport (18 atoms, 13 bands, 580 irreducible k-points): 21 s on 4 vCPUs (Intel Xeon).", "Together these used 4.3 vCPU-hours."]}}